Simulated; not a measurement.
{"formula": "Cr5Ge3", "space_group": "I4/mcm", "property": "Raman spectrum", "method": {"name": "harmonic modes at Γ, from force constants by displacements in r²SCAN", "program": "The DFT code, with our own scripts for the modes and their symmetries", "known_error": "In our tests on 8 metals, half of 23 measured Raman lines were met within 2.1%, but three were 13 to 15% off."}, "notes": ["Only a few kinds of bond are examined in naming a mode's motion, so it may also stretch others.", "The lines' areas aren't calculated.", "The magnetic order has less symmetry than the atoms, and the modes are averaged over its domains, so any splitting that it causes is left out.", "Scattering by magnons is left out.", "The k-points can move a metal's low modes far: in our tests a denser mesh raised one by half in one metal, and made a large imaginary one real in another.", "The remaining notes are on the crystal's structure and ground state.", "r²SCAN can give a metal moments that are too large, or that the real one lacks, and can choose the wrong order.", "r²SCAN's large moments on Cr made several metals' volumes over 5% too large in our tests."], "caution": "Some of these results are doubtful; see the notes after them.", "structure": {"cell": {"a": 9.737, "c": 4.964}, "sites": [["Cr", "4b", 0, 0.5, 0.25], ["Cr", "16k", 0.0761, 0.2319, 0], ["Ge", "4a", 0, 0, 0.25], ["Ge", "8h", 0.1668, 0.6668, 0]], "relaxed_in": "r²SCAN", "starting_structure": "a calculated one from the Materials Project"}, "values": {"lines_allowed_by_symmetry": 15, "strongest_line_cm-1": null, "strongest_line_percent_of_area": null, "strongest_line_efficiency_1e-9_per_cm_per_sr": null, "total_efficiency_1e-9_per_cm_per_sr": null, "lines": [{"frequency_cm-1": 95, "symmetry": "Eg", "kinetic_energy_and_motion": "Cr 55%, Ge 45%"}, {"frequency_cm-1": 100, "symmetry": "B1g", "kinetic_energy_and_motion": "Cr 53%, Ge 47%"}, {"frequency_cm-1": 114, "symmetry": "Eg", "kinetic_energy_and_motion": "Cr 53%, Ge 47%"}, {"frequency_cm-1": 130, "symmetry": "A1g", "kinetic_energy_and_motion": "Cr 52%, Ge 48%"}, {"frequency_cm-1": 138, "symmetry": "Eg", "kinetic_energy_and_motion": "Cr 56%, Ge 44%"}, {"frequency_cm-1": 152, "symmetry": "B1g", "kinetic_energy_and_motion": "Cr 96%"}, {"frequency_cm-1": 169, "symmetry": "B2g", "kinetic_energy_and_motion": "Ge 60%, Cr 40%"}, {"frequency_cm-1": 178, "symmetry": "B2g", "kinetic_energy_and_motion": "Cr 97%"}, {"frequency_cm-1": 184, "symmetry": "Eg", "kinetic_energy_and_motion": "Cr 64%, Ge 36%"}, {"frequency_cm-1": 199, "symmetry": "A1g", "kinetic_energy_and_motion": "Cr 98%"}, {"frequency_cm-1": 211, "symmetry": "Eg", "kinetic_energy_and_motion": "Cr 72%, Ge 28%; stretches Cr–Ge"}, {"frequency_cm-1": 228, "symmetry": "B2g", "kinetic_energy_and_motion": "Cr 92%"}, {"frequency_cm-1": 247, "symmetry": "B1g", "kinetic_energy_and_motion": "Cr 51%, Ge 49%; stretches Cr–Ge"}, {"frequency_cm-1": 262, "symmetry": "A1g", "kinetic_energy_and_motion": "Cr 50%, Ge 50%; stretches Cr–Ge"}, {"frequency_cm-1": 267, "symmetry": "B2g", "kinetic_energy_and_motion": "Cr 70%, Ge 30%"}], "optical_modes_by_where_symmetry_allows_them": {"Raman": "3A1g + 3B1g + 4B2g + 5Eg", "infrared": "3A2u + 7Eu", "neither Raman nor infrared": "A1u + 4A2g + 2B1u + B2u"}}, "ground_state": {"method": "r²SCAN", "program": "dft", "energy_above_hull_meV_per_atom": 0, "magnetic_order": "antiferromagnetic"}, "notes_on_the_results": {"notes": ["In r²SCAN the crystal has no gap, so any laser would be in resonance.", "A separate calculation of its harmonic spectrum, by frozen waves, found no imaginary mode at its own wavevectors.", "The remaining notes are on the crystal's structure and ground state.", "In its magnetic order, a distortion shifts atoms by up to 0.08 Å, which is averaged out in the structure that is given."]}, "run_times": {"this_property": ["r²SCAN finite-difference Γ-point phonons with their ground state (16 atoms, 360 k-points, spin-polarised): 47 min on 16 vCPUs (AMD EPYC)."]}}